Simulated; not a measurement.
{"subject": "α-Ga₂O₃ with Ta on 6.25% of the Ga sites (2.6×10²¹ cm⁻³)", "series": ["Dopants on 6.25% of the Ga sites of α-Ga₂O₃ (2.6×10²¹ cm⁻³)", "Ta on Ga in α-Ga₂O₃"], "host": {"name": "α-Ga₂O₃", "space_group": "R-3c", "conventional_vectors_ang": {"a": [4.986, 0.0, 0.0], "b": [-2.493, 4.318, 0.0], "c": [0.0, 0.0, 13.444]}, "about": "Its lattice was relaxed beforehand in our DFT code, with r²SCAN.", "conduction_edge_at": "Γ", "valence_edge_at": "0.45 of the way from Γ to X"}, "cell": {"about": "One neutral dopant in a periodic cell with the undoped lattice, so the dopants form an ordered array, all of them substitutional, with no pairs, clusters or compensating defects. It doesn't show whether so much can be dissolved, or how much of it would be active in a real sample. In particular, one neutral dopant can't form a negative DX centre by taking another's electron.", "formula": "Ga15O24Ta", "nearest_dopants_apart_ang": 7.3, "vectors_ang": [[0.0, -5.757, -4.481], [-4.986, -2.878, 4.481], [-4.986, 2.878, -4.481]]}, "structure": {"method": "r²SCAN in VASP 6.6.1 (our patched build), on a k-mesh of 4×4×4, shifted off Γ, with our own optimiser. PBEsol first relaxed 6 starts with no symmetry in a cell of 80 atoms: the dopant on its site, with its neighbours moved out or in, with a bond broken in either of two ways, and shaken. r²SCAN then relaxed the lowest few there, each with the symmetry that it nearly had, and the best once more with no symmetry and a bond stretched. That search was repeated in a cell of 40 atoms, where free electrons cost more, and its best form, if new, was tried too. The lowest, and up to five others that might be lower at this concentration, were then relaxed in this cell. A form with less symmetry is taken only if it's lower by about 0.03 eV. In r²SCAN, a dopant whose valence differs from the replaced atom's began with a moment, and unless one is given lost it, or was lower without it. A hybrid's own relaxation, which wasn't run, might trap a carrier that this leaves free. On a k-mesh of 6×6×6, shifted off Γ, the best form's forces were large, so it was relaxed again there.", "known_error": "The search can miss a lower form for a dopant with two or more spare electrons. ", "site": "Ga site, beside 6 O", "point_group": "3", "keeps_the_site's_symmetry": true, "dopant's_move_ang": 0.01, "bonds_ang": ["O 2.039", "O 2.039", "O 2.039", "O 2.118", "O 2.118", "O 2.118"], "moment_bohr_magnetons": 1.69, "the_replaced_atom's_bonds_ang": ["O 1.927", "O 1.927", "O 1.927", "O 2.071", "O 2.071", "O 2.071"], "atoms_near_the_dopant_ang": ["Ta 0.000 0.000 0.000", "O -1.827 0.126 -0.896", "O 0.805 -1.645 -0.896", "O 1.022 1.519 -0.896", "O -0.752 -1.354 1.444", "O 1.549 0.026 1.444", "O -0.796 1.328 1.444", "Ga 0.000 0.000 2.907", "Ga -0.007 -2.927 0.578", "Ga 2.539 1.458 0.577", "Ga -2.532 1.470 0.577", "O -1.510 -2.872 -0.822", "O 3.242 0.128 -0.822", "O -1.732 2.743 -0.822", "Ga -2.517 -1.468 -1.684", "Ga 2.530 -1.446 -1.684", "Ga -0.013 2.914 -1.684", "O 1.734 -0.132 -3.076", "O -0.753 1.568 -3.076", "O -0.981 -1.436 -3.076", "Ga -2.504 -1.429 2.219", "Ga 2.489 -1.454 2.219", "Ga 0.015 2.883 2.219"]}, "lattice_strain": {"method": "r²SCAN in VASP 6.6.1 (our patched build): the doped cell's stress, less the undoped cell's and corrected for the plane waves' cutoff and the forces left on its atoms, over the host's stiffness. This is the strain that would free the cell, to first order, averaged over the dopant's orientations. It includes the free carriers' own effect. The bands below are at the undoped lattice, and the gap's further change is the undoped host's under this strain, in r²SCAN.", "known_error": "Against measured lattices, for 17 dopants in Si, Ge, diamond, GaAs, GaSb and two oxides, the median error in the strain over the dopants' density was 0.25 Å³, or 9%, with every sign right, which passed our check. In those oxides, Nb's in SrTiO₃ was 1% too large, and Sn's in In₂O₃ 37% too small. It has no layered host. ", "mean_linear_strain_percent": 0.844, "by_axis_percent": {"across c": 0.838, "along c": 0.854}, "linear_strain_over_the_dopants'_density_ang3": 3.25, "gap's_further_change_eV": -0.283}, "bands": {"method": "Each method is a self-consistent run in VASP 6.6.1 (our patched build) on the structure above, with a Gaussian smearing of 0.08 eV and no spin–orbit coupling. Our own script unfolds its orbitals by projecting them on the host's Bloch states. A doped cell's band edge is where most of the weight of the host's edge state has gone, so the dopant's own states may lie in the gap beyond it. Where the dopant splits degenerate states, an edge or valley is the mean of those that fold onto one k-point of the cell. Changes are from the same cell with no dopant, and an edge's own shift is against the mean potential at the cores of the host's atoms beyond the dopant's neighbours. A share on an atom is that of the weight within all the atoms' spheres. Carriers count as free where over half of their orbital (or 35%, if that gives a whole number of them) lies on the host's few states nearest the edge, or nearly all on its nearest dozen, and the edge itself holds some. Two filled orbitals that share one such state evenly count as one. The plane waves reach 430 eV, with the PAW files Ga_d_GW, O_GW and Ta_pv. The undoped host's Fermi surface for that many carriers comes from fine k-meshes of its primitive cell, in the same method, at 0 K, and gives the rigid bands' values. The unfolded band's shift and slope at one pair of k-points then give the values with the dopant, and those with the same carriers in a uniform background in its place. Those points lie away from the array's Bragg planes, on HSE06's surface for the nearest of 0.5, 1, 2 or 3 carriers in the cell. An ordered array also slows an orbital just by mixing in the host's states that it folds nearby, as a random alloy wouldn't. So the slope is divided by that which the same mixture of up to 14 of the nearest would have in the rigid bands. The Fermi level and the edges keep the array's repulsion between those states, except among nearly level ones, whose mean is taken. The optical mass is ne²/ε₀ωp², with ωp unscreened, so a measured plasma edge lies lower by about √ε∞. It has no enhancement by phonons. None of these functionals has the carriers' dynamical screening, which narrows a real doped crystal's gap, and only the hybrid has part of their exchange. The array folds host states near the conduction edge onto each other, and the dopant's self-consistent potential mixes them. The scattering potential is the root-mean-square matrix element between those that first become nearly level, about 1.91 eV from the edge and 0.86 Å⁻¹ apart, times the cell's volume. Where a second band is nearly level at the same wavevector, the mean includes the element with it too, which may be zero by symmetry. In the Born approximation the rate of scattering between them goes as its square. It isn't a mobility, and says nothing of scattering between other states. It's left out where the dopant mixes them strongly with further levels. Levels are from the doped cell's valence edge, and their ranges are over the k-points that were run. The dopant's own are the states with over a quarter of their weight on it, within the energies that were looked at.", "known_error": "The masses missed our check against measured plasma energies: for 10 pairs of host and dopant, HSE06's median error was 32%, and the meta-GGAs' 19 to 34%. In HSE06, Mo in In₂O₃ got no mass, and counts as a miss. P in Ge was within 1%, Sn in In₂O₃ about 10% too light, C in GaAs 45% too heavy, and Nb in SrTiO₃ 65% too light. Two labs' masses for Al in ZnO themselves differ by a factor of 1.8. The rise of the absorption edge, or of the Fermi level over the valence edge, missed our check: for 10 donors in oxides and GaN, HSE06's was always above the measured one, by a median of 0.24 eV, or 82%, and the meta-GGAs' by 0.23 to 0.29 eV. It had the right order in 39 of the 41 pairs of one lab's samples that differ by over 0.05 eV. The gap's narrowing by carriers missed our check: for Si in β-Ga₂O₃ and Zn in GaAs, HSE06 gave only about 12% of that inferred from measurements, and the meta-GGAs about 5%. Which of a dopant's carriers are bound, and its own levels, weren't checked against measurements, and one dopant in a cell can't be a mixture of charge states. Mo on 6.25% of In₂O₃'s In sites has no free electrons here in HSE06, though measured Mo-doped films have 2 to 5×10²⁰ cm⁻³. In our tests on F in ZnO and Al in Si, a cutoff of 620 eV with finer grids moved the meta-GGAs' change of gap, Fermi level and mass by at most 1%. For Al in 54 atoms of Si, a finer k-mesh moved HSE06's by 3%, 1% and under 1%. The array's shape matters. For 147 dopants in two shapes of cell, scaled to one concentration, r²SCAN's change of gap differed by a median of 0.012 eV (28% of it), and for one in ten by over 0.04 eV, or more than its own size. Between two shapes of cell, for 120 donors and acceptors in r²SCAN, the dopant's effect on the Fermi level differed by a median of 0.006 eV (2% of its depth), and for one in ten by over 0.04 eV (9%). Its effect on the mass differed by under 4% of the mass for nine in ten. ", "HSE06, a screened hybrid": {"k_mesh": "3×3×3, through Γ", "spin": "It was started with a moment, and the array's moments are all parallel. An edge's level is the two spins' mean.", "outcome": "States that aren't host-like lie at the Fermi level and pin it, so each dopant gives about 0.09 free electrons to the host's conduction band, or 2.3×10²⁰ cm⁻³. That is our estimate of what the band holds once it has one Fermi level with those states, whose own levels are held fixed. The run's coarse k-mesh counts 0.07. It's more sensitive still to the dopant's bonds, which are r²SCAN's in every method. ", "moment_bohr_magnetons": {"cell": 1.93, "in_the_dopant's_sphere": 1.36, "in_its_neighbours'": 0.02}, "undoped_gap_eV": 4.616, "gap_change_eV": 0.236, "conduction_edge": {"shift_eV": 0.152, "weight_kept_percent": 96, "on_the_dopant_percent": 1.0, "minority_spin_over_majority_eV": 0.055}, "valence_edge": {"shift_eV": -0.084, "weight_kept_percent": 95, "on_the_dopant_percent": 0.2, "minority_spin_over_majority_eV": 0.018}, "free_electrons": {"with_the_dopant": {"fermi_level_above_the_conduction_edge_eV": 0.455, "fermi_level_above_the_valence_edge_eV": 5.308}, "undoped_with_rigid_bands": {"fermi_level_above_the_conduction_edge_eV": 0.486, "optical_mass_in_electron_masses": 0.313, "optical_mass_by_axis": {"across c": 0.309, "along c": 0.322}, "unscreened_plasma_energy_eV": 1.01, "states_at_the_fermi_level_per_eV_cm3": 7.9e+20}}, "conduction_band_at_the_level_that_one_electron_for_each_dopant_would_reach": {"slope_over_the_undoped_band's": 0.89, "with_only_the_seven_nearest_put_down_to_the_array": 0.88, "with_the_array's_own_slowing": 0.85, "weight_kept_percent": 85, "on_the_dopant_percent": 7.9, "mostly_in_its_shell": "d", "on_the_replaced_atom_when_undoped_percent": 3.2}, "scattering_potential_for_electrons_eV_ang3": 16.0, "dopant's_own_levels": [{"shell": "d", "lies": "in the conduction band", "spin": "majority", "mean_eV": 5.25, "range_eV": [5.19, 5.33], "filled_percent": 96, "on_the_dopant_percent": 77}, {"shell": "d", "lies": "in the conduction band", "spin": "majority", "mean_eV": 7.07, "range_eV": [6.97, 7.13], "filled_percent": 0, "on_the_dopant_percent": 74}, {"shell": "d", "lies": "in the conduction band", "spin": "minority", "mean_eV": 7.96, "range_eV": [7.51, 8.44], "filled_percent": 0, "on_the_dopant_percent": 53}], "energies_looked_at_eV": [-1.1, 8.4], "notes": ["The sampled k-points lie too far beyond this Fermi surface to give a mass with the dopant."]}, "r²SCAN, a meta-GGA": {"k_mesh": "6×6×6, shifted off Γ", "spin": "It was started with a moment, and the array's moments are all parallel. An edge's level is the two spins' mean.", "outcome": "States that aren't host-like lie at the Fermi level and pin it, so each dopant gives about 0.31 free electrons to the host's conduction band, or 8.0×10²⁰ cm⁻³. That is our estimate of what the band holds once it has one Fermi level with those states, whose own levels are held fixed. The run's coarse k-mesh counts 0.31. It's more sensitive still to the dopant's bonds, which are r²SCAN's in every method. ", "moment_bohr_magnetons": {"cell": 1.69, "in_the_dopant's_sphere": 1.18, "in_its_neighbours'": 0.04}, "undoped_gap_eV": 3.513, "gap_change_eV": 0.253, "conduction_edge": {"shift_eV": 0.145, "weight_kept_percent": 96, "on_the_dopant_percent": 1.2, "minority_spin_over_majority_eV": 0.048}, "valence_edge": {"shift_eV": -0.108, "weight_kept_percent": 94, "on_the_dopant_percent": 0.2, "minority_spin_over_majority_eV": 0.013}, "free_electrons": {"with_the_dopant": {"fermi_level_above_the_conduction_edge_eV": 0.926, "fermi_level_above_the_valence_edge_eV": 4.691, "optical_mass_in_electron_masses": 0.427, "unscreened_plasma_energy_eV": 1.61}, "undoped_with_rigid_bands": {"fermi_level_above_the_conduction_edge_eV": 0.994, "optical_mass_in_electron_masses": 0.39, "optical_mass_by_axis": {"across c": 0.384, "along c": 0.403}, "unscreened_plasma_energy_eV": 1.68, "states_at_the_fermi_level_per_eV_cm3": 1.5e+21}, "rigid_bands'_change_with_spin_orbit_coupling": {"fermi_level's_depth_eV": 0.0, "optical_mass_percent": 0}}, "conduction_band_at_the_level_that_0.5_electrons_for_each_dopant_would_reach": {"slope_over_the_undoped_band's": 0.92, "with_only_the_seven_nearest_put_down_to_the_array": 0.9, "with_the_array's_own_slowing": 0.89, "weight_kept_percent": 90, "on_the_dopant_percent": 5.3, "mostly_in_its_shell": "d", "on_the_replaced_atom_when_undoped_percent": 3.2}, "dopant's_own_levels": [{"shell": "d", "lies": "in the conduction band", "spin": "majority", "mean_eV": 4.66, "range_eV": [4.6, 4.74], "filled_percent": 84, "on_the_dopant_percent": 76}, {"shell": "d", "lies": "in the conduction band", "spin": "majority", "mean_eV": 5.38, "range_eV": [5.28, 5.43], "filled_percent": 0, "on_the_dopant_percent": 71}, {"shell": "d", "lies": "in the conduction band", "spin": "majority", "mean_eV": 5.48, "range_eV": [5.44, 5.54], "filled_percent": 0, "on_the_dopant_percent": 75}, {"shell": "d", "lies": "in the conduction band", "spin": "minority", "mean_eV": 6.34, "range_eV": [5.92, 6.79], "filled_percent": 0, "on_the_dopant_percent": 63}], "energies_looked_at_eV": [-1.1, 7.3]}, "TASK, a meta-GGA made for band gaps": {"k_mesh": "6×6×6, shifted off Γ", "spin": "It was started with a moment, and the array's moments are all parallel. An edge's level is the two spins' mean.", "outcome": "States that aren't host-like lie at the Fermi level and pin it, so each dopant gives about 0.1 free electrons to the host's conduction band, or 2.6×10²⁰ cm⁻³. That is our estimate of what the band holds once it has one Fermi level with those states, whose own levels are held fixed. The run's coarse k-mesh counts 0.09. It's more sensitive still to the dopant's bonds, which are r²SCAN's in every method. ", "moment_bohr_magnetons": {"cell": 1.92, "in_the_dopant's_sphere": 1.41, "in_its_neighbours'": -0.05}, "undoped_gap_eV": 4.581, "gap_change_eV": 0.245, "conduction_edge": {"shift_eV": 0.161, "weight_kept_percent": 95, "on_the_dopant_percent": 1.1, "minority_spin_over_majority_eV": 0.09}, "valence_edge": {"shift_eV": -0.084, "weight_kept_percent": 94, "on_the_dopant_percent": 0.3, "minority_spin_over_majority_eV": 0.008}, "free_electrons": {"with_the_dopant": {"fermi_level_above_the_conduction_edge_eV": 0.478, "fermi_level_above_the_valence_edge_eV": 5.304}, "undoped_with_rigid_bands": {"fermi_level_above_the_conduction_edge_eV": 0.48, "optical_mass_in_electron_masses": 0.339, "optical_mass_by_axis": {"across c": 0.335, "along c": 0.349}, "unscreened_plasma_energy_eV": 1.03, "states_at_the_fermi_level_per_eV_cm3": 8.9e+20}}, "scattering_potential_for_electrons_eV_ang3": 20.0, "dopant's_own_levels": [{"shell": "d", "lies": "in the conduction band", "spin": "majority", "mean_eV": 5.26, "range_eV": [5.2, 5.33], "filled_percent": 95, "on_the_dopant_percent": 78}, {"shell": "d", "lies": "in the conduction band", "spin": "majority", "mean_eV": 6.37, "range_eV": [6.24, 6.49], "filled_percent": 0, "on_the_dopant_percent": 73}, {"shell": "d", "lies": "in the conduction band", "spin": "minority", "mean_eV": 7.85, "range_eV": [7.29, 8.51], "filled_percent": 0, "on_the_dopant_percent": 54}], "energies_looked_at_eV": [-1.1, 8.3], "notes": ["We couldn't follow the unfolded band at the sampled k-points, where the dopant mixes strongly with it or another band crosses it, so it's given no mass, and its Fermi level takes the host's band as rigid beyond the edge."]}, "LAK, a meta-GGA made for gaps and bonding": {"k_mesh": "6×6×6, shifted off Γ", "spin": "It was started with a moment, and the array's moments are all parallel. An edge's level is the two spins' mean.", "outcome": "States that aren't host-like lie at the Fermi level and pin it, so each dopant gives about 0.2 free electrons to the host's conduction band, or 5.2×10²⁰ cm⁻³. That is our estimate of what the band holds once it has one Fermi level with those states, whose own levels are held fixed. The run's coarse k-mesh counts 0.23. It's more sensitive still to the dopant's bonds, which are r²SCAN's in every method. ", "moment_bohr_magnetons": {"cell": 1.76, "in_the_dopant's_sphere": 1.24, "in_its_neighbours'": 0.04}, "undoped_gap_eV": 3.833, "gap_change_eV": 0.257, "conduction_edge": {"shift_eV": 0.158, "weight_kept_percent": 96, "on_the_dopant_percent": 1.2, "minority_spin_over_majority_eV": 0.056}, "valence_edge": {"shift_eV": -0.099, "weight_kept_percent": 94, "on_the_dopant_percent": 0.2, "minority_spin_over_majority_eV": 0.013}, "free_electrons": {"with_the_dopant": {"fermi_level_above_the_conduction_edge_eV": 0.712, "fermi_level_above_the_valence_edge_eV": 4.802}, "undoped_with_rigid_bands": {"fermi_level_above_the_conduction_edge_eV": 0.76, "optical_mass_in_electron_masses": 0.362, "optical_mass_by_axis": {"across c": 0.356, "along c": 0.373}, "unscreened_plasma_energy_eV": 1.41, "states_at_the_fermi_level_per_eV_cm3": 1.2e+21}}, "conduction_band_at_the_level_that_0.5_electrons_for_each_dopant_would_reach": {"slope_over_the_undoped_band's": 0.93, "with_only_the_seven_nearest_put_down_to_the_array": 0.91, "with_the_array's_own_slowing": 0.9, "weight_kept_percent": 91, "on_the_dopant_percent": 4.6, "mostly_in_its_shell": "d", "on_the_replaced_atom_when_undoped_percent": 3.3}, "dopant's_own_levels": [{"shell": "d", "lies": "in the conduction band", "spin": "majority", "mean_eV": 4.76, "range_eV": [4.67, 4.84], "filled_percent": 87, "on_the_dopant_percent": 76}, {"shell": "d", "lies": "in the conduction band", "spin": "majority", "mean_eV": 5.73, "range_eV": [5.63, 5.78], "filled_percent": 0, "on_the_dopant_percent": 73}, {"shell": "d", "lies": "in the conduction band", "spin": "majority", "mean_eV": 5.82, "range_eV": [5.78, 5.97], "filled_percent": 0, "on_the_dopant_percent": 75}, {"shell": "d", "lies": "in the conduction band", "spin": "minority", "mean_eV": 6.44, "range_eV": [6.3, 6.54], "filled_percent": 0, "on_the_dopant_percent": 69}, {"shell": "d", "lies": "in the conduction band", "spin": "minority", "mean_eV": 7.1, "range_eV": [6.82, 7.52], "filled_percent": 0, "on_the_dopant_percent": 54}], "energies_looked_at_eV": [-1.1, 7.6], "notes": ["The sampled k-points lie too far beyond this Fermi surface to give a mass with the dopant."]}, "agreement": "The methods disagree on the number of free carriers. At the undoped lattice the gap widens in HSE06, r²SCAN, TASK and LAK."}, "run_times": ["PBEsol relaxation of a doped cell in VASP, 6 runs (80 atoms): 285 to 749 s each on 16 vCPUs (AMD EPYC, Intel Xeon).", "r²SCAN relaxation of a doped cell in VASP, 11 runs (40 to 80 atoms): 788 to 7,711 s each on 32 vCPUs (AMD EPYC).", "PBEsol relaxation of a doped cell in VASP, 6 runs (40 atoms): 109 to 362 s each on 8 vCPUs (AMD EPYC, Intel Xeon).", "r²SCAN stress of the doped cell in VASP, 2 runs (40 atoms): 1,336 to 1,949 s each on 32 vCPUs (AMD EPYC, Intel Xeon).", "r²SCAN stress of the undoped cell in VASP (40 atoms): 767 s on 16 vCPUs (AMD EPYC).", "r²SCAN bands of the doped cell in VASP (40 atoms): 911 s on 32 vCPUs (Intel Xeon).", "r²SCAN bands of the undoped cell in VASP (40 atoms): 437 s on 32 vCPUs (AMD EPYC).", "TASK bands of the doped cell in VASP (40 atoms): 1,531 s on 32 vCPUs (Intel Xeon).", "TASK bands of the undoped cell in VASP (40 atoms): 724 s on 16 vCPUs (AMD EPYC).", "LAK bands of the doped cell in VASP (40 atoms): 901 s on 32 vCPUs (AMD EPYC).", "LAK bands of the undoped cell in VASP (40 atoms): 530 s on 32 vCPUs (AMD EPYC).", "HSE06 bands of the doped cell in VASP (40 atoms): 10,203 s on 32 vCPUs (AMD EPYC).", "HSE06 bands of the undoped cell in VASP (40 atoms): 5,121 s on 32 vCPUs (AMD EPYC)."]}